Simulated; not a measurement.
{"formula": "ZrTi2Pt4Sb4", "space_group": "I-42m", "property": "quasiparticle band gap", "method": {"name": "G₀W₀ from r²SCAN, without phonons or spin–orbit coupling, but for the values that name the coupling", "program": "dft", "known_error": "In our tests on nine compounds of Fe, Co, Ni, Ru or Pt without moments, whose gaps are under 3 eV, G₀W₀ from r²SCAN missed the measured gap by 0.25 eV on average, and was usually too wide."}, "notes": ["For the gap with spin–orbit coupling, each band edge is moved as the coupling moves it in r²SCAN.", "The DFT code gives the quasiparticle levels, and our own scripts extrapolate them in plane waves and k-points and interpolate them onto a denser mesh of k-points.", "Coordinates of k are in the reciprocal axes of the conventional cell."], "structure": {"cell": {"a": 6.278, "c": 12.281}, "sites": [["Zr", "2a", 0, 0, 0], ["Ti", "4d", 0, 0.5, 0.25], ["Pt", "8i", 0.2372, 0.2372, 0.1345], ["Sb", "4c", 0, 0.5, 0], ["Sb", "4e", 0, 0, 0.266]], "relaxed_in": "r²SCAN", "starting_structure": "a calculated one from the Open Quantum Materials Database"}, "values": {"band_gap_eV": 1.19, "gap_type": "indirect", "valence_top_at": "Γ", "conduction_bottom_at": "zone-boundary point k = (0, 0, 1)", "least_direct_gap_eV": 1.44, "least_direct_gap_at": "Γ", "numerical_error_eV": 0.05, "quasiparticle_weight_at_valence_top": 0.73, "quasiparticle_weight_at_conduction_bottom": 0.68, "gap_between_the_same_states_in_r²SCAN_eV": 1.03, "gap_between_the_same_states_with_bare_exchange_eV": 7.4, "band_gap_with_spin_orbit_eV": 1.07, "least_direct_gap_with_spin_orbit_eV": 1.31}, "ground_state": {"method": "r²SCAN", "program": "dft", "energy_above_hull_meV_per_atom": 11, "band_gap_eV": 1.03, "band_gap_with_spin_orbit_eV": 0.91, "magnetic_order": "none"}, "notes_on_the_results": {"notes": ["On 64 k-points, with the screening and the empty bands cut off at 100 eV, G₀W₀'s gap is an unconverged 1.24 eV. Extrapolating the mesh, from 32 and 64 points, changes that by 0.00 eV. Extrapolating the basis, by runs with harder PAW files and cutoffs of up to 260 eV on a coarser mesh, and by a remainder that is fitted to higher cutoffs in small cells, changes it by −0.05 eV. The numerical error is about ±0.05 eV, mostly from the basis."]}, "run_times": {"this_property": ["G₀W₀@r²SCAN quasiparticle energies with their ground state, 3 runs (11 atoms): from 42 s (32 k-points, 634 bands, 100 eV screening cutoff) to 2.3 min (4×4×4 k-mesh, 634 bands, 100 eV screening cutoff) on 16 vCPUs (Intel Xeon), summing to 4.1 min.", "G₀W₀@r²SCAN quasiparticle energies with their ground state, 3 runs (11 atoms, 4 k-points): from 23 s (634 bands, 100 eV screening cutoff) to 76 s (1,261 bands, 165 eV screening cutoff) on 4 vCPUs (Intel Xeon), summing to 2.2 min.", "r²SCAN single point with band energies, 2 runs (11 atoms, 36 k-points): 12 s (bands at 1 k-point) and 18 s (bands at 10 k-points) on 4 vCPUs (Intel Xeon).", "r²SCAN+SOC single point with band energies (11 atoms, 36 k-points, with a search for the band edges over many further k-points): 22 s on 16 vCPUs (Intel Xeon).", "Together these used 82 vCPU-minutes."]}}